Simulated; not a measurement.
{"formula": "MgCN2", "space_group": "P6_3/mmc", "property": "Seebeck coefficient against doping and temperature", "of": {"carriers": "electrons"}, "method": {"name": "Boltzmann equation at a constant relaxation time, on HSE06's bands with spin–orbit coupling, as our own script fitted them to its levels and r²SCAN's", "program": "The DFT code and BoltzTraP2 26.3.1", "known_error": "In our only tests with gaps over 1 eV in r²SCAN, on three oxides and TiCoSb, whose gaps reach 2.2 eV, it fell short of all 14 measured coefficients, typically by a third. Our checks add no k-points between the lines that a note describes, so a value can occasionally be off by several times what they show, above all where many bands cross near an edge, as in a supercell."}, "notes": ["Each mass is that of one parabolic band with as many electrons and the same conductivity or Seebeck coefficient.", "The values without an axis are for grains of all orientations side by side.", "While one sign of carrier conducts, the coefficient depends on how the relaxation time changes with energy, and not on its length. The second set of values has scattering in proportion to the density of states, which in doped crystals missed measurements by more, nearly always falling short, and sometimes had the wrong sign.", "Doping only moves the Fermi level in the static crystal's bands, which is crude at 10²¹ per cm³. Phonon drag and polarons are left out, and whether the crystal can be so doped or so heated isn't calculated.", "The remaining notes are on the crystal's structure and ground state.", "The gap in r²SCAN is typically 20 to 30% too narrow, by our tests."], "caution": "Some of these results are doubtful; see the notes after them.", "values": {"net_doping_per_cm3": [1e+18, 1e+19, 1e+20, 1e+21], "seebeck_coefficient_microvolt_per_K": {"300 K": [-572, -375, -188, -59], "600 K": [-667, -469, -275, -111], "900 K": [-723, -524, -328, -149]}, "seebeck_coefficient_with_scattering_by_density_of_states_microvolt_per_K": {"300 K": [-526, -330, -147, -30], "600 K": [-615, -417, -224, -70], "900 K": [-669, -471, -276, -109]}, "seebeck_coefficient_by_axis_microvolt_per_K": {"a": {"300 K": [-572, -375, -187, -56], "600 K": [-664, -465, -271, -104], "900 K": [-716, -518, -321, -141]}, "c": {"300 K": [-573, -375, -188, -61], "600 K": [-669, -472, -278, -116], "900 K": [-727, -529, -333, -154]}}, "conductivity_over_relaxation_time_1e18_per_ohm_m_s": {"300 K": [0.04, 0.4, 3.9, 38], "600 K": [0.039, 0.39, 3.9, 37], "900 K": [0.038, 0.38, 3.8, 36]}, "conductivity_over_relaxation_time_by_axis_1e18_per_ohm_m_s": {"a": {"300 K": [0.024, 0.24, 2.4, 22], "600 K": [0.023, 0.23, 2.3, 21], "900 K": [0.022, 0.22, 2.2, 20]}, "c": {"300 K": [0.072, 0.72, 7.1, 70], "600 K": [0.071, 0.71, 7.0, 69], "900 K": [0.07, 0.7, 7.0, 69]}}, "fermi_level_above_the_conduction_band_bottom_eV": {"300 K": [-0.11, -0.05, 0.03, 0.19], "600 K": [-0.27, -0.15, -0.02, 0.17], "900 K": [-0.46, -0.28, -0.09, 0.15]}, "conductivity_mass_in_electron_masses": {"300 K": [0.71, 0.71, 0.71, 0.74], "600 K": [0.73, 0.73, 0.73, 0.76], "900 K": [0.75, 0.75, 0.75, 0.78]}, "seebeck_mass_in_electron_masses": {"300 K": [1.8, 1.8, 1.9, 2.0], "600 K": [1.9, 1.9, 1.9, 2.0], "900 K": [2.0, 2.0, 2.0, 2.0]}, "highest_power_factor_over_relaxation_time_1e10_W_per_m_K2_s": {"300 K": 15, "600 K": 46, "900 K": 81}, "doping_at_that_power_factor_per_cm3": {"300 K": 3e+20, "600 K": 9e+20, "900 K": 1e+21}, "seebeck_coefficient_at_that_power_factor_microvolt_per_K": {"300 K": -122, "600 K": -120, "900 K": -149}, "gap_of_these_bands_eV": 4.96}, "structure": {"cell": {"a": 3.263, "c": 9.421}, "sites": [["Mg", "2a", 0, 0, 0], ["C", "2c", "1/3", "2/3", 0.25], ["N", "4f", "1/3", "2/3", 0.1202]], "relaxed_in": "r²SCAN", "starting_structure": "a calculated one from the Alexandria database"}, "ground_state": {"method": "r²SCAN", "program": "dft", "energy_above_hull_meV_per_atom": 0, "magnetic_order": "none"}, "notes_on_the_results": {"notes": ["The bands are r²SCAN's, corrected by a fit to HSE06's own levels at 62 k-points. Near the edges the fit misses a point that is left out of it by about 1 meV, on average.", "The bands have a gap of 4.96 eV, against a gap of 4.17 eV in r²SCAN with spin–orbit coupling.", "Within 0.3 eV of their bottom, the conduction bands have minima at M (3 valleys). Valleys with a barrier of under 15 meV between them count as one. Where two bands cross, the interpolation can make the crossing look like a valley.", "The sums count the calculated bands' states within 1.2 eV of the band edges, with BoltzTraP2's limit on the Fermi function's argument (fd._FD_XMAX) set to 60. For the second set, our script finds the mean squared velocity at each energy in bins of 0.005 meV, on up to eight randomly shifted k-meshes.", "BoltzTraP2 interpolated the bands from 576 k-points that symmetry leaves distinct, and misses further points near the edges by about 1 meV. The crystal's lattice planes lie up to 9.4 Å apart, so each k-point near a band edge was put on a line of 16 across the zone, at right angles to those planes. As a check, the sums were repeated with lines of half as many, and with a Fourier series that is smoother from one line to the next, each time with other random shifts. That changes the given tables of Seebeck coefficients and conductivities by 2% or less, with a coefficient's size taken as at least 86 μV/K and at most 500.", "The highest power factor is sought among the dopings of 10¹⁷ to 10²¹ per cm³ that give the coefficient the carriers' own sign, and leave the Fermi level within 0.5 eV of the gap. At 900 K it is still rising at one of those limits."]}, "run_times": {"this_property": ["r²SCAN+SOC single point with band energies, 2 runs (8 atoms, 147 k-points): 5 s (bands at 57 k-points) and 9 s (bands at 128 k-points) on 16 vCPUs (AMD EPYC).", "r²SCAN+SOC single point with band energies, 3 runs (8 atoms, 147 k-points): from 6 s (bands at 9 k-points) to 8 s (bands at 14 k-points) on 4 vCPUs (AMD EPYC), summing to 21 s.", "Gaussian-process model of a hybrid's correction to the bands, 3 runs: 1 s each on 4 vCPUs (AMD EPYC), summing to 3 s.", "HSE06+SOC single point with band energies, 2 runs (8 atoms, 72 k-points, light settings): 37 s (bands at 28 k-points) and 37 s (bands at 20 k-points) on 16 vCPUs (AMD EPYC).", "r²SCAN+SOC single point with band energies, 2 runs (8 atoms, 147 k-points, bands at 201 k-points): 56 to 60 s each on 16 vCPUs (Intel Xeon).", "BoltzTraP2, band interpolation and Boltzmann transport, 3 runs (8 atoms, 6 bands): from 23 s (576 irreducible k-points) to 26 s (400 irreducible k-points) on 4 vCPUs (Intel Xeon), summing to 74 s.", "BoltzTraP2, band interpolation and search for valleys (8 atoms, 6 bands, 180 irreducible k-points): 5 s on 4 vCPUs (Intel Xeon).", "Together these used 61 vCPU-minutes."]}}